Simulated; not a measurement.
{"series": "Ir(acac)3* → Ir(acac)2* + acac* (acac is acetylacetonate, C5H7O2), on the clean faces of conductors", "what_changes": "the face", "about": "These values are gathered from the members' own records, and the series may have further members that aren't given here. A pair of members is compared in the methods that have both. The methods disagree on it if two put it in opposite orders, each by more than any stated margin, and it's otherwise too close to tell if one is within that margin. Signs are counted likewise. A percentage is null where the mean size is within the margin. Agreement between methods doesn't show that they're right.", "quantities": [{"quantity": "the reaction's energy, in eV", "methods_and_checks": ["Plane-wave PAW DFT. rev-vdW-DF2 made the structures and vibrations, from starts that learned potentials proposed, and r²SCAN+rVV10, optB88-vdW and RPBE are single points on those structures. optB88-vdW is close kin to rev-vdW-DF2, so their agreement shows little, and RPBE has no dispersion, so it binds large fragments too weakly. A star marks what is adsorbed. Each fragment is alone in its cell on a clean face, where a film that grows is crowded and rough. Energies are electronic, with no zero-point energy unless they say so. Against 9 binding energies of H, O and small molecules on Ru, Rh and Ir, derived from measurements, the mean absolute error was 0.33 eV (29% of the mean size) in rev-vdW-DF2, 0.49 (43%) in r²SCAN+rVV10, 0.33 (29%) in optB88-vdW and 0.29 (25%) in RPBE. In rev-vdW-DF2, all of them were too strong. RPBE's error is mostly that of NH₃ and two alkanes, which it binds too weakly or not at all. In rev-vdW-DF2, 7 differences between them of over 0.2 eV (0.61 on average) were 25% off, and 100% had the right sign. So rev-vdW-DF2 missed our pass mark (0.2 eV and 25%, with differences under 50% off and 85% right in sign). Trends between faces are barely tested. No measured case had a halogen, a precursor or a large ligand, or was on Mo or a compound. In all 26 whole reactions that were checked against tabulated enthalpies (of metal halides, carbonyls and RuO₄), all four methods put the way from the gaseous precursor to the film too far uphill, by a mean 1.6 to 1.9 eV a molecule (47% to 57% of the mean size). Their spread doesn't show this error, and how it's shared among the steps is unknown."], "members": [{"member": "Ir(100)", "note": "Ir(acac)3* is taken as it lands from the gas, with no full bond from its Ir to the slab. A form with one may be much lower, and may be the one in which it lands on another face.", "rev-vdW-DF2": -2.32, "r²SCAN+rVV10": -2.56, "optB88-vdW": -2.05, "RPBE": -1.36}, {"member": "Ir(111)", "note": "Ir(acac)3* is taken as it lands from the gas, with no full bond from its Ir to the slab. A form with one may be much lower, and may be the one in which it lands on another face.", "rev-vdW-DF2": -1.01, "r²SCAN+rVV10": -1.14, "optB88-vdW": -0.99, "RPBE": -0.46}, {"member": "Ir(211)", "note": "Ir(acac)3* is taken as it lands from the gas, with no full bond from its Ir to the slab. A form with one may be much lower, and may be the one in which it lands on another face.", "rev-vdW-DF2": -3.38, "r²SCAN+rVV10": -3.73, "optB88-vdW": -3.03, "RPBE": -2.54}, {"member": "IrAl(110)", "note": "Ir(acac)3* is taken as it lands from the gas, with no full bond from its Ir to the slab. A form with one may be much lower, and may be the one in which it lands on another face.", "rev-vdW-DF2": -2.05, "r²SCAN+rVV10": -1.95, "optB88-vdW": -2.0, "RPBE": -1.44}, {"member": "IrSi(011)", "note": "Ir(acac)3* is taken as it lands from the gas, with no full bond from its Ir to the slab. A form with one may be much lower, and may be the one in which it lands on another face.", "rev-vdW-DF2": -3.34, "r²SCAN+rVV10": -3.69, "optB88-vdW": -3.14, "RPBE": -2.54}]}, {"quantity": "the barrier, as the rise from the reactants to the highest of them, the top and the products, in eV"}]}